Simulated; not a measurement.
{"formula": "CrW3(PO4)6", "space_group": "P1", "property": "surface energy and band edges", "of": {"face": "(1 -1 0)", "terminations": ["O, with PO2 at 0.16 Å, O at 0.35 Å, O at 0.79 Å, W at 1.00 Å, O at 1.51 Å, P at 1.67 Å, O at 1.80 Å and 2 O at 2.10 Å beneath it as cut", "PO, with O at 0.16 Å, O at 0.69 Å, Cr at 0.79 Å, O at 1.35 Å, P at 1.52 Å, O at 1.62 Å, O at 1.78 Å, O at 1.93 Å, O at 2.17 Å, W at 2.29 Å, 2 O at 2.59 Å, P at 3.02 Å, O at 3.29 Å, PO at 3.40 Å, 2 O at 3.90 Å, WO at 4.28 Å and O at 4.60 Å beneath it as cut"]}, "method": {"name": "r²SCAN+U (U = 1 eV on Cr and 3 eV on W) on a slab", "program": "dft"}, "notes": ["The cut breaks 4.5 P–O (1.53 to 1.58 Å), 3.0 Cr–O (1.97 to 1.98 Å) and 1.5 W–O (1.98 Å) bonds per nm², for the two new faces together.", "The slab's two sides differ, so its energy and stress are their means, and any pair of numbers is in the order of the terminations.", "The slab is bare and stoichiometric. A learned potential (PET-OMat) chose its cut and starting positions, from which r²SCAN+U relaxed it, with its middle held.", "The values leave out spin–orbit coupling.", "The remaining notes are on the crystal's structure and ground state.", "The gap in r²SCAN+U may be too narrow, but a U on Mo or W can also open a gap in a crystal that is really a metal.", "The magnetic orders were compared without spin–orbit coupling, which is strong on W, and can change which is lowest.", "r²SCAN+U can choose the wrong magnetic order, or give one to a crystal that really has none.", "With a U, an order of the d orbitals can distort a crystal far more than it really does."], "caution": "Some of these results are doubtful; see the notes after them.", "values": {"mean_surface_energy_J_per_m2": null, "ionisation_energy_eV": null, "electron_affinity_eV": null}, "structure": {"cell": {"a": 8.52, "b": 8.533, "c": 8.801, "alpha": 118.65, "beta": 90.06, "gamma": 119.77}, "sites": [["Cr", "1a", 0, 0, 0], ["W", "1a", 0.2103, 0.4232, 0.6429], ["W", "1a", 0.5, 0.9943, 0.4913], ["W", "1a", 0.7097, 0.4153, 0.1318], ["P", "1a", 0.1105, 0.4858, 0.3058], ["P", "1a", 0.3132, 0.2016, 0.8145], ["P", "1a", 0.3817, 0.2027, 0.3092], ["P", "1a", 0.6095, 0.9272, 0.8234], ["P", "1a", 0.8245, 0.9279, 0.3133], ["P", "1a", 0.8854, 0.4957, 0.8136], ["O", "1a", 0.0776, 0.5221, 0.7887], ["O", "1a", 0.1158, 0.3121, 0.1468], ["O", "1a", 0.139, 0.4957, 0.482], ["O", "1a", 0.1559, 0.0403, 0.8404], ["O", "1a", 0.2063, 0.0401, 0.148], ["O", "1a", 0.2618, 0.7043, 0.3382], ["O", "1a", 0.2823, 0.3613, 0.8091], ["O", "1a", 0.3454, 0.3297, 0.486], ["O", "1a", 0.3513, 0.0865, 0.6384], ["O", "1a", 0.4457, 0.0781, 0.3436], ["O", "1a", 0.4509, 0.7095, 0.7894], ["O", "1a", 0.5037, 0.3524, 0.9763], ["O", "1a", 0.5515, 0.3752, 0.2939], ["O", "1a", 0.5572, 0.9273, 0.6521], ["O", "1a", 0.5962, 0.0983, 0.9869], ["O", "1a", 0.6295, 0.8829, 0.3362], ["O", "1a", 0.7349, 0.2897, 0.6324], ["O", "1a", 0.7999, 0.9624, 0.845], ["O", "1a", 0.82, 0.7292, 0.2729], ["O", "1a", 0.8491, 0.9675, 0.1635], ["O", "1a", 0.8594, 0.4508, 0.9636], ["O", "1a", 0.8855, 0.6847, 0.8494], ["O", "1a", 0.9148, 0.4582, 0.2689], ["O", "1a", 0.9809, 0.1212, 0.4985]], "relaxed_in": "r²SCAN+U (U = 1 eV on Cr and 3 eV on W)", "starting_structure": "a calculated one from the Materials Project", "slab": {"atoms": 136, "thickness_A": 28.0, "surface_cell": {"a": 8.56, "b": 8.86, "gamma": 60.7}}}, "ground_state": {"method": "r²SCAN+U", "program": "dft", "energy_above_hull_meV_per_atom": 4, "magnetic_order": "ferrimagnetic", "kind_of_order_is_decided_in_this_method": false}, "notes_on_the_results": {"notes": ["Those differ slightly, which adds to the error of any difference between the runs, and can by itself fail a check.", "The slab, or the cell that it's set against, may not have kept the crystal's state of spins and orbitals, since the slab has under a quarter of that cell's gap. So its figures are unreliable, and none is given as a value.", "In the slab's middle, the orbitals that have a U started from the crystal's own filling. Near its faces they went on from a thinner slab's, which had started from that too. The free atoms were slightly shaken. Some or all of the outer W ions ended in another filling than the crystal's. The outer ions' other fillings weren't searched, and one may lie lower.", "The remaining notes are on the crystal's structure and ground state.", "The crystal's relaxation began in space group R3 with 34 atoms in the primitive cell, and didn't keep that symmetry.", "The magnetic order is undecided, since the lowest states are too close to rank with confidence."], "on_the_method": {"known_error": "None applies, since it gives no value."}}, "run_times": {"this_property": ["The learned potential PET-OMat, first guess at the structure, which DFT may not use (68 atoms): 19 s on 4 vCPUs (Intel Xeon).", "The learned potential PET-OMat, screening and relaxations of candidate slabs, 9 runs: from 11 s (at most 96 atoms) to 17 min (at most 200 atoms, 6 faces) on 16 vCPUs (AMD EPYC), summing to 52 min.", "r²SCAN+U single point, 17 runs (spin-polarised): from 49 s (68 atoms, 18 k-points) to 39 min (204 atoms, 6 k-points, cell with vacuum) on 16 vCPUs (Intel Xeon), summing to 3.9 h.", "r²SCAN+U single point, 11 runs (spin-polarised): from 4.0 min (68 atoms, 252 k-points) to 1.7 h (204 atoms, 28 k-points, cell with vacuum) on 32 vCPUs, summing to 7.5 h.", "r²SCAN+U relaxation in a fixed cell, 6 runs (spin-polarised): from 4.9 min (68 atoms, 24 k-points, 8 steps) to 15 min (68 atoms, 25 k-points, cell with vacuum, 7 steps) on 16 vCPUs (Intel Xeon), summing to 60 min.", "r²SCAN+U relaxation in a fixed cell, 2 runs (spin-polarised): 23 min (68 atoms, 245 k-points, 10 steps) and 54 min (136 atoms, 25 k-points, cell with vacuum, 17 steps) on 32 vCPUs (Intel Xeon).", "r²SCAN+U single point, out of memory (204 atoms, 28 k-points, spin-polarised, cell with vacuum): 1.8 min on 32 vCPUs (Intel Xeon).", "r²SCAN+U single point (136 atoms, 9 k-points, spin-polarised, cell with vacuum): 59 min on 32 vCPUs (Intel Xeon).", "r²SCAN+U single point with band energies (136 atoms, 49 k-points, bands at 20 k-points, spin-polarised, cell with vacuum): 18 min on 32 vCPUs (Intel Xeon).", "r²SCAN+U single point with band energies (34 atoms, 3×3×3 k-mesh, bands at 1 k-point, spin-polarised): 43 s on 16 vCPUs (Intel Xeon).", "HSE06 single point with band energies, 2 runs (34 atoms, 3×3×3 k-mesh, bands at 2 k-points, spin-polarised): 2.2 to 3.3 min each on 32 vCPUs (Intel Xeon).", "PBEsol+U single point, 2 runs (34 atoms, 8 k-points, spin-polarised): 26 to 28 s each on 4 vCPUs (Intel Xeon 6975P-C).", "PBEsol+U search for the lowest filling of the orbitals (34 atoms, 8 k-points, spin-polarised, light settings): 34 s on 16 vCPUs (AMD EPYC).", "HSE06 single point, unfinished (68 atoms, 9 k-points, spin-polarised, cell with vacuum): 20 h on 16 vCPUs (Intel Xeon).", "Together these used 737 vCPU-hours.", "These runs were for 8 cuts of its faces together."]}}